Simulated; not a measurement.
{"material": "monolayer SnS₂ on Sb(0001)", "family": "contacts to monolayer semiconductors", "design": {"channel": "SnS2", "contact": "Sb", "face": null}, "system": "monolayer SnS₂ on Sb(0001)", "channel": "SnS₂", "contact": "Sb", "contact_structure": "arsenic type", "contact_face": "(0001)", "method": "One unstrained sheet on a slab of the contact, relaxed in r²SCAN+rVV10 by our DFT code, with 0.1 eV of Gaussian smearing, from a structure that the learned potential PET-MAD had chosen and relaxed. The Fermi level and the electrostatic potential are from r²SCAN+rVV10 single points in our DFT code. The work of separation is from r²SCAN+rVV10 single points on the whole and its two parts, in our DFT code. The free sheet's HSE06 band edges, from our DFT code, with corrections for spin–orbit coupling and the k-mesh from r²SCAN+rVV10 in VASP 6.6.1 (our patched build), are placed by the electrostatic potential at the sheet's innermost atoms. The values are the cells' weighted mean. The sheet can shift the work function even of this contact's underside, so that is taken from a single point on each bare slab, with the contact's atoms left in place, in r²SCAN+rVV10 in our DFT code. The change in the vacuum level is counted from that bare underside too, so it includes any change that the sheet makes by moving the contact's top atoms.", "check_against_measurements": {"summary": "Against published spectra of 18 monolayers on clean conductors (such as those of Bruix et al.), hole barriers were 0.20 eV off (root mean square, and 0.64 at worst), and the change from one channel to another 0.13 eV off, while three monolayer transistors' electron barriers (Xing et al. and Liu et al.) were 0.16 to 0.63 eV under the calculated ones. The change from one contact to another is much less sure: in those spectra it was 0.23 eV off, no better than predicting no change (0.20), and in devices, mostly of thicker flakes that were calculated as one sheet, it was 0.34 eV off against 0.42, a gain that rests on one laboratory's series, with only 5 of 14 large calculated changes measured at half their size or more. One more measured contact gave no result, as its relaxation didn't settle. A later comparison, with one spectrum each of MoSSe, WSSe, PtTe₂, phosphorene, arsenene and PbI₂ (such as that of Sakano et al.), was worse: their hole barriers were 0.38 eV off (0.73 for phosphorene), and a change of channel 0.41 eV, against 0.73 for predicting none. Beyond those, only the dichalcogenides of Mo and W, PtSe₂, InSe and GaSe were compared. The other properties, the metallic compounds and most of the other contacts weren't.", "properties": {"electron barrier": {"bar": "missed, with an error of 0.23 eV in a change of contact in spectra, against 0.20 for predicting no change, though it met the bar in devices and, over all the spectra, for a change of channel", "least_change_taken_as_resolved": "0.45 eV"}, "hole barrier": {"bar": "missed, with an error of 0.23 eV in a change of contact in spectra, against 0.20 for predicting no change, though it met the bar in devices and, over all the spectra, for a change of channel", "least_change_taken_as_resolved": "0.45 eV"}}, "failed": {"a barrier's change between two contacts, against spectra": "an error in a change of 0.23 eV, against a bar of 0.40 and 0.20 for predicting no change, though it beat that against devices"}}, "limits": "This is an ideal, clean and static contact to an undoped sheet, unlike a metal that is evaporated straight onto one. The free sheet's edges are moved rigidly, which leaves out the contact's screening of the gap and the mixing of their states. Barriers read from transistors can be far lower. Only pure Fe, Co and Ni have spin, and no charge density wave is looked for, though a contact's free top layer can relax into one. A thin slab's work function and the change in its vacuum level swing with its thickness, and the sheet can settle differently on each slab. Here the two slabs' changes are 0.05 eV apart (1.1% of the work function).", "definitions": "The electron barrier is the sheet's conduction edge less the Fermi level, and the hole barrier the Fermi level less its valence edge. The spacing is between the two facing planes of atoms. The work of separation parts the two without letting either relax.", "free_sheet": {"structure": "1T", "lattice_A": [3.655, 3.655], "ionisation_energy_eV": 7.399, "electron_affinity_eV": 4.935}, "values": {"electron_barrier_eV": 0.212, "hole_barrier_eV": 2.251, "work_function_of_slab_underside_eV": 4.035, "vacuum_level_change_on_adding_sheet_eV": 1.119, "rigid_work_of_separation_J_per_m2": 0.265, "spacing_between_outer_planes_A": 3.342}, "cells": [{"contact_thickness": "6 planes", "contact_strains": [-0.0247, -0.0247], "area_A2": 46.28, "weight": 0.5, "values": {"electron_barrier_eV": 0.213, "hole_barrier_eV": 2.25, "work_function_of_slab_underside_eV": 4.012, "vacuum_level_change_on_adding_sheet_eV": 1.142, "rigid_work_of_separation_J_per_m2": 0.263, "spacing_between_outer_planes_A": 3.344}, "largest_force_eV_per_A": 0.002, "structure_from_learned_potential": {"cell_A": [[7.31, 0.0, 0.0], [-3.655, 6.331, 0.0], [0.0, 0.0, 29.727]], "symbols": ["Sn", "S", "S", "Sn", "S", "S", "Sn", "S", "S", "Sn", "S", "S", "Sb", "Sb", "Sb", "Sb", "Sb", "Sb", "Sb", "Sb", "Sb", "Sb", "Sb", "Sb", "Sb", "Sb", "Sb", "Sb", "Sb", "Sb"], "positions_A": [[1.212, 0.027, 21.262], [1.215, 2.141, 22.716], [3.031, 1.052, 19.781], [-0.611, 3.2, 21.26], [-0.611, 5.292, 22.725], [1.25, 4.251, 19.778], [4.873, 0.026, 21.281], [4.861, 2.142, 22.724], [6.68, 1.107, 19.779], [3.05, 3.191, 21.262], [3.055, 5.31, 22.727], [4.872, 4.248, 19.762], [0.027, -0.051, 16.594], [3.675, 2.165, 16.596], [-0.06, 4.222, 16.588], [1.214, 2.108, 15.072], [4.87, 4.218, 14.956], [1.215, 6.337, 15.076], [2.437, 4.221, 12.592], [-1.218, 6.331, 12.592], [6.092, 2.11, 12.592], [3.655, 6.331, 11.036], [3.655, 2.11, 11.036], [0.0, 4.221, 11.036], [1.218, 2.11, 8.556], [4.874, 4.221, 8.556], [1.218, 6.331, 8.556], [2.437, 4.221, 7.0], [-1.218, 6.331, 7.0], [6.092, 2.11, 7.0]]}, "structure_after_dft": {"cell_A": [[7.31, 0.0, 0.0], [-3.655, 6.331, 0.0], [0.0, 0.0, 29.727]], "symbols": ["Sn", "S", "S", "Sn", "S", "S", "Sn", "S", "S", "Sn", "S", "S", "Sb", "Sb", "Sb", "Sb", "Sb", "Sb", "Sb", "Sb", "Sb", "Sb", "Sb", "Sb", "Sb", "Sb", "Sb", "Sb", "Sb", "Sb"], "positions_A": [[1.211, 0.023, 21.32], [1.216, 2.135, 22.78], [3.034, 1.057, 19.846], [-0.61, 3.196, 21.32], [-0.614, 5.293, 22.788], [1.241, 4.249, 19.846], [4.872, 0.025, 21.337], [4.867, 2.141, 22.788], [6.685, 1.1, 19.845], [3.048, 3.187, 21.321], [3.052, 5.302, 22.788], [4.872, 4.245, 19.828], [0.027, -0.045, 16.498], [3.681, 2.158, 16.496], [-0.053, 4.219, 16.497], [1.218, 2.11, 14.968], [4.874, 4.222, 14.866], [1.219, 6.331, 14.973], [2.437, 4.221, 12.533], [-1.218, 6.331, 12.533], [6.092, 2.11, 12.533], [3.655, 6.331, 10.987], [3.655, 2.11, 10.987], [0.0, 4.221, 10.987], [1.218, 2.11, 8.581], [4.874, 4.221, 8.581], [1.218, 6.331, 8.581], [2.437, 4.221, 7.024], [-1.218, 6.331, 7.024], [6.092, 2.11, 7.024]]}}, {"contact_thickness": "8 planes", "contact_strains": [-0.0247, -0.0247], "area_A2": 46.28, "weight": 0.5, "values": {"electron_barrier_eV": 0.211, "hole_barrier_eV": 2.252, "work_function_of_slab_underside_eV": 4.059, "vacuum_level_change_on_adding_sheet_eV": 1.096, "rigid_work_of_separation_J_per_m2": 0.266, "spacing_between_outer_planes_A": 3.34}, "largest_force_eV_per_A": 0.013, "structure_from_learned_potential": {"cell_A": [[7.31, 0.0, 0.0], [-3.655, 6.331, 0.0], [0.0, 0.0, 33.758]], "symbols": ["Sn", "S", "S", "Sn", "S", "S", "Sn", "S", "S", "Sn", "S", "S", "Sb", "Sb", "Sb", "Sb", "Sb", "Sb", "Sb", "Sb", "Sb", "Sb", "Sb", "Sb", "Sb", "Sb", "Sb", "Sb", "Sb", "Sb", "Sb", "Sb", "Sb", "Sb", "Sb", "Sb"], "positions_A": [[1.206, 0.027, 25.294], [1.21, 2.142, 26.747], [3.026, 1.052, 23.812], [-0.615, 3.201, 25.29], [-0.616, 5.293, 26.756], [1.247, 4.253, 23.811], [4.868, 0.029, 25.312], [4.857, 2.142, 26.757], [6.677, 1.108, 23.81], [3.046, 3.19, 25.293], [3.049, 5.31, 26.758], [4.868, 4.248, 23.794], [0.027, -0.046, 20.618], [3.678, 2.16, 20.621], [-0.057, 4.219, 20.62], [1.216, 2.111, 19.092], [4.872, 4.219, 18.985], [1.215, 6.331, 19.097], [2.437, 4.221, 16.638], [-1.218, 6.331, 16.638], [6.092, 2.11, 16.638], [3.655, 6.331, 15.08], [3.655, 2.11, 15.08], [0.0, 4.221, 15.08], [1.218, 2.11, 12.57], [4.874, 4.221, 12.57], [1.218, 6.331, 12.57], [2.437, 4.221, 11.014], [-1.218, 6.331, 11.014], [6.092, 2.11, 11.014], [3.655, 6.331, 8.558], [3.655, 2.11, 8.558], [0.0, 4.221, 8.558], [1.218, 2.11, 7.0], [4.874, 4.221, 7.0], [1.218, 6.331, 7.0]]}, "structure_after_dft": {"cell_A": [[7.31, 0.0, 0.0], [-3.655, 6.331, 0.0], [0.0, 0.0, 33.758]], "symbols": ["Sn", "S", "S", "Sn", "S", "S", "Sn", "S", "S", "Sn", "S", "S", "Sb", "Sb", "Sb", "Sb", "Sb", "Sb", "Sb", "Sb", "Sb", "Sb", "Sb", "Sb", "Sb", "Sb", "Sb", "Sb", "Sb", "Sb", "Sb", "Sb", "Sb", "Sb", "Sb", "Sb"], "positions_A": [[1.207, 0.025, 25.318], [1.212, 2.137, 26.779], [3.029, 1.06, 23.844], [-0.614, 3.198, 25.318], [-0.618, 5.296, 26.787], [1.237, 4.251, 23.844], [4.867, 0.027, 25.334], [4.863, 2.144, 26.787], [6.68, 1.102, 23.843], [3.044, 3.189, 25.319], [3.047, 5.304, 26.787], [4.867, 4.248, 23.828], [0.03, -0.05, 20.501], [3.684, 2.161, 20.498], [-0.058, 4.218, 20.5], [1.218, 2.109, 18.976], [4.873, 4.222, 18.862], [1.219, 6.33, 18.981], [2.437, 4.221, 16.528], [-1.218, 6.331, 16.528], [6.092, 2.11, 16.528], [3.655, 6.331, 14.98], [3.655, 2.11, 14.98], [0.0, 4.221, 14.98], [1.218, 2.11, 12.621], [4.874, 4.221, 12.621], [1.218, 6.331, 12.621], [2.437, 4.221, 11.072], [-1.218, 6.331, 11.072], [6.092, 2.11, 11.072], [3.655, 6.331, 8.669], [3.655, 2.11, 8.669], [0.0, 4.221, 8.669], [1.218, 2.11, 7.113], [4.874, 4.221, 7.113], [1.218, 6.331, 7.113]]}}], "notes_on_the_results": {"notes": ["in the slab's own method the sheet's conduction edge lies at −0.02 eV from the Fermi level, so with 0.1 eV of smearing electrons enter that band and hold the Fermi level there; the electron barrier uses HSE06's edge with its spin–orbit shift, which lies at +0.23 eV from that one"]}, "run_times": ["starting structure from the learned potential PET-MAD, 2 runs (30 to 36 atoms): 24 to 38 s each on 16 vCPUs (AMD EPYC).", "r²SCAN+rVV10 relaxation in our DFT code, 2 runs (30 to 36 atoms): 102 to 120 s each on 16 vCPUs (AMD EPYC).", "r²SCAN+rVV10 single point in our DFT code, 2 runs (30 to 36 atoms): 117 to 161 s each on 16 vCPUs (AMD EPYC, Intel Xeon).", "r²SCAN+rVV10 single points on the whole and its two parts in our DFT code, 2 runs (30 to 36 atoms): 60 to 70 s each on 16 vCPUs (AMD EPYC).", "single point in r²SCAN+rVV10, in our DFT code, 2 runs (18 to 24 atoms): 49 to 67 s each on 8 vCPUs (Intel Xeon)."]}